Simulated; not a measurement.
{"formula": "Na4CdU3N8", "space_group": "R-3m", "property": "point defect", "of": {"defect": "C on N's site", "site": ["N", "6c", 0, 0, 0.23]}, "method": {"name": "DD-RSH-CAM supercell at one k-point, with the atoms held where r²SCAN left them after a search in PBEsol, and corrected for its size", "program": "VASP 6.6.1, with our DFT code for the band gap and the permittivities, and pydefect 0.10.1 for the correction", "known_error": "Four deep acceptors' levels were 0.4 to 1.2 eV deeper than measured."}, "notes": ["Each charge's spin was chosen at a k-point that splits degenerate levels, and in PBEsol unless another came close there, so a higher one may be the true one. Only the nearest neighbours are listed, so longer bonds may be left out.", "The remaining notes are on the crystal's structure and ground state.", "One of its competing phases is an azide, and r²SCAN makes azides too stable beside N₂. So an azide can seem stable though the real one would release energy by giving off N₂.", "In our tests against measurement, r²SCAN bound U₂N₃ too strongly, by 0.12 to 0.15 eV per atom, though it had UN's formation energy right.", "With spin–orbit coupling a gap in r²SCAN is usually too narrow, so it needn't be nearer the real one than the gap without."], "caution": "Some of these results are doubtful; see the notes after them.", "values": {"host_band_gap_eV": 2.78, "stable_charges": [3, 2, -1], "transition_levels": [{"charges": "+3/+2", "above_valence_band_eV": 0.9, "below_conduction_band_eV": 1.88}, {"charges": "+2/-1", "above_valence_band_eV": 1.22, "below_conduction_band_eV": 1.56}]}, "structure": {"cell": {"a": 6.901, "c": 16.82}, "sites": [["Na", "3a", 0, 0, 0], ["Na", "9e", 0.5, 0, 0], ["Cd", "3b", 0, 0, 0.5], ["U", "9d", 0.5, 0, 0.5], ["N", "6c", 0, 0, 0.23], ["N", "18h", 0.1482, 0.8518, 0.1037]], "relaxed_in": "r²SCAN", "starting_structure": "a calculated one from the Alexandria database"}, "ground_state": {"method": "r²SCAN", "program": "our DFT code", "energy_above_hull_meV_per_atom": 27, "magnetic_order": "none"}, "notes_on_the_results": {"notes": ["Charges from +3 to −1 were calculated, in a supercell of 64 atoms whose images lie 9.7 Å apart. There, at one mean-value k-point, away from Γ, VASP relaxed 21 defect structures with PBEsol, and then, with r²SCAN, the best at each charge that the defect held. A relaxation stops, often at its first step in the second functional, once it is predicted to gain under 4 meV more in the first or 8 meV in the second, and that gain is counted. One that runs out of steps may have up to 50 meV left. The size correction (after Kumagai and Oba) uses a static permittivity of 9 to 30 by axis. Of two sites it is on the one that is lowest at a charge of −1, by 0.05 eV in PBEsol. Its other charges were started only there, and on another site its levels may differ.", "VASP then ran DD-RSH-CAM on six of the defect's structures and on the perfect cell, with the atoms held. Those are the states that were stable in r²SCAN or might become so, and the hybrid hasn't tested any other charge. The valence-band top is the perfect cell's highest level, moved by r²SCAN's step from its k-point to the true top, and the gap of 2.8 eV is DD-RSH-CAM's by our DFT code. These values leave out spin–orbit coupling, which narrows the ground state's gap by 0.21 eV. DD-RSH-CAM's share of exact exchange falls from 100% at short range to 14% at long range, which is the inverse of the crystal's electronic permittivity, and is half way between at 0.4 Å. Where a band edge is made of f levels, DD-RSH-CAM's gap can be far too wide. In our tests of CeO₂ and ThO₂, whose f shells are empty, it is 5.0 and 7.3 eV, where HSE06 gives 3.6 and 6.1.", "As the Fermi level rises through the gap, the defect's charge goes from +3 to +2, then −1. (+3/+2) lies 0.90 eV above the valence-band top and 1.88 eV below the conduction-band bottom. (+2/−1) lies 1.22 eV above the valence-band top and 1.56 eV below the conduction-band bottom. It takes more than one electron at once (negative U), and there the charge +1 lies 1.12 eV higher and 0 lies 0.68 eV higher.", "Counting from the valence-band top, the study from r²SCAN's energies, in HSE06's gap of 2.3 eV, has (+3/−1) at 0.59 eV. That puts (+3/−1) 1.68 eV below HSE06's conduction-band bottom.", "At a charge of −1, it has 3 U at 2.27 Å and 3 Na at 2.64 Å, where N had 3 U at 2.26 Å and 3 Na at 2.64 Å. At a charge of +2, with three unpaired electrons and 85% of the atoms' spin on three U, it has 1 N at 1.23 Å and 3 Na at 2.23 to 2.65 Å, where N had 3 U at 2.26 Å and 3 Na at 2.64 Å (of which 3 U are now 2.62 to 3.47 Å away), and lies 1.2 Å off the site, and one N atom has moved 3.0 Å towards the defect's site. At a charge of +3, with two unpaired electrons and 85% of the atoms' spin on two U, it has 1 N at 1.20 Å and 3 Na at 2.26 to 2.67 Å, where N had 3 U at 2.26 Å and 3 Na at 2.64 Å (of which 3 U are now 2.80 to 3.57 Å away), and lies 1.4 Å off the site, and one N atom has moved 3.1 Å towards the defect's site.", "At a charge of +2, DD-RSH-CAM leaves a force of 5.2 eV/Å, net of any in the perfect cell, on an atom, so that state might gain up to some tenths of an eV by relaxing.", "Much of the conduction-band bottom lies on U, whose 5f levels r²SCAN misplaces, so the defect's levels are less sure than usual.", "The remaining notes are on the crystal's structure and ground state.", "At its size, the gap in r²SCAN is typically 20 to 40% too narrow, by our tests, and can be under half the real one."]}, "run_times": {"this_property": ["Our DFT code, r²SCAN DFPT permittivity and Born charges with their ground state (16 atoms, 98 k-points, 256-point k-mesh for the field's response in a reduced basis): 5.0 min on 16 vCPUs (Intel Xeon).", "Our DFT code, RPA@r²SCAN dielectric matrix at one q-point with its ground state (16 atoms, 4 k-points, 965 empty bands, 150 eV screening cutoff): 26 s on 16 vCPUs (Intel Xeon).", "Our DFT code, DD-RSH-CAM single point (16 atoms, 4×4×4 k-mesh): 60 s on 16 vCPUs (Intel Xeon).", "Our DFT code, r²SCAN single point (16 atoms, 50 k-points): 9 s on 4 vCPUs (Intel Xeon).", "Our DFT code, HSE06 single point (16 atoms, 4×4×4 k-mesh): 36 s on 16 vCPUs (Intel Xeon).", "Our DFT code, r²SCAN single point with band energies (16 atoms, 108 k-points, bands at 4 k-points): 18 s on 4 vCPUs (Intel Xeon).", "Our DFT code, r²SCAN DFPT Γ-point phonons, permittivity and Born charges with their ground state (16 atoms, 98 k-points, 256-point k-mesh for the field's response in a reduced basis): 19 min on 16 vCPUs (Intel Xeon).", "pydefect, finite-size charge corrections, 29 runs: 2 to 3 s each on 4 vCPUs, summing to 68 s.", "Its runs, timed or not, include those on the perfect crystal, and the semilocal search for the defect's structures."]}}